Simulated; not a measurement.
{"formula": "HfZr2TiN4", "space_group": "P2/m", "property": "optical response and colour of a metal", "method": {"name": "r²SCAN", "program": "dft", "known_error": "In our tests on 21 metals, its reflectance near 633 nm missed the measured one by 4 percentage points in the median, but by 19 to 28 in copper, TiN and AuAl₂, and in an earlier test by 38 in VN."}, "notes": ["The spectrum is that of independent particles, without local fields or spin–orbit coupling. The free electrons' damping isn't calculated, but taken as 0.1 eV. The transitions between bands are smeared by 0.1 eV, and their lifetimes, which would smooth peaks and dips, are left out.", "A reflectance is a flat surface's at normal incidence, and the colour is that of its mirror reflection in daylight. They and ε are means over polarisations. The film is free-standing and has that mean ε, and the sunlight is AM1.5G. The sphere is far smaller than the wavelength, and a value for a range is a mean over photon energy.", "The lowest plasmon is taken as the first energy at which ε₁ rises through zero with an ε₂ under 2, or under 5 if that zero is sharp. The strongest peak of energy loss can lie far higher."], "structure": {"cell": {"a": 5.489, "b": 3.178, "c": 5.515, "beta": 109.43}, "sites": [["Hf", "1a", 0, 0, 0], ["Zr", "1f", 0, 0.5, 0.5], ["Zr", "1g", 0.5, 0, 0.5], ["Ti", "1e", 0.5, 0.5, 0], ["N", "2m", 0.258, 0, 0.7634], ["N", "2n", 0.2497, 0.5, 0.2389]], "relaxed_in": "r²SCAN", "starting_structure": "a calculated one from the Alexandria database"}, "values": {"unscreened_plasma_energy_of_free_electrons_eV": 7.47, "least_unscreened_plasma_energy_over_polarisations_eV": 7.16, "polarisation_of_plasmon_and_onset": "none, as they are those of the mean ε", "lowest_plasmon_eV": 3.15, "interband_onset_eV": null, "width_of_clear_window_above_plasmon_eV": 0.0, "reflectance_percent": {"450 nm": 61, "550 nm": 84, "633 nm": 89, "650 nm": 89}, "permittivity_at_633_nm": {"ε1": -13, "ε2": 3.0}, "interband_ε2": {"0.5 eV": 46, "0.75 eV": 13, "1 eV": 6.2, "1.25 eV": 4.0, "1.5 eV": 3.2, "2 eV": 2.2, "3 eV": 1.4, "5 eV": 4.9}, "plasmonic_quality_−ε1/ε2_at_633_nm": 4.2, "colour_CIELAB": {"L*": 93, "a*": -3, "b*": 18, "C*": 18}, "sunlight_absorbed_by_an_opaque_piece_percent": 17, "daylight_through_a_10_nm_film_percent": 64, "width_of_hyperbolic_range_eV": 0.0, "absorption_of_a_small_sphere_in_water_um2_per_um3": {"400 to 700 nm": 59, "700 to 1350 nm": 1.3}, "mean_interband_ε2_from_800_to_2500_nm": 10}, "ground_state": {"method": "r²SCAN", "program": "dft", "energy_above_hull_meV_per_atom": 60, "magnetic_order": "none"}, "notes_on_the_results": {"notes": ["The free electrons' plasma energy is 7.47 eV (7.6 at 5° from c, 7.6 along b and 7.2 nearly perpendicular to the bc plane). With the transitions between bands, the lowest plasmon lies at 3.15 eV, where the mean ε₁ rises through zero and ε₂, with the free electrons' part, is 1.5.", "The mean ε₂ of the transitions between bands is already over 1 at 0.3 eV, the lowest energy that is looked at, so no onset is given. It is over 1 at the plasmon, so no clear window, in which it would stay under 1, opens there.", "Between 0.5 and 5 eV, a small sphere of it in water absorbs with its most prominent peak at 2.69 eV, where its cross-section for each volume is 147 μm² per μm³ and ε is −3.7 + 1.8i for the polarisation that absorbs most. The sphere's plasmon needs ε₁ near −3.5 and a small ε₂.", "From 3.11 eV to 3.19 eV, ε₁ is negative for one polarisation and positive for another. But to count as hyperbolic it has to be larger in size than ε₂ in both, and no such range is 0.05 eV wide. Within that stretch it comes nearest at 3.15 eV, where ε is −0.27 + 1.5i at 6° from a and 0.31 + 1.5i nearly perpendicular to the ab plane."]}, "run_times": {"this_property": ["r²SCAN single point with independent-particle optics (8 atoms, 686 k-points, 94 bands, k·p interpolation between the k-points): 2.5 min on 4 vCPUs (AMD EPYC)."]}}